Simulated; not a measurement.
{"formula": "KLiSnF6", "space_group": "P-31c", "property": "Mössbauer parameters", "of": {"nucleus": "119Sn"}, "method": {"name": "r²SCAN", "program": "dft", "known_error": "In our tests its isomer shifts missed 27 measured ones by 0.12 mm/s on average, and its splittings were typically a quarter off, and too large for tin(II)."}, "notes": ["The parameters are for atoms at rest. Velocities are for the γ ray of 23.87 keV. The splitting has the sign of eQVzz, for the excited level's tabulated quadrupole moment Q of −132 mb (Stone, IAEA, INDC(NDS)-0833, 2021).", "The isomer shift is against CaSnO₃ or SnO₂, from the density at the nucleus by a straight line that is fitted to the measured shifts of 27 sites. How well it ranks similar crystals hasn't been tested.", "Spin–orbit coupling is left out, which can move the gradients at and beside Sn. In our tests it moved some heavy elements' by next to nothing, and Bi's in Bi₂Se₃ by over half.", "The remaining notes are on the crystal's structure and ground state.", "The gap of a halide in r²SCAN is typically 25 to 35% too narrow, by our tests."], "structure": {"cell": {"a": 5.313, "c": 11.498}, "sites": [["K", "2b", 0, 0, 0], ["Li", "2c", "1/3", "2/3", 0.25], ["Sn", "2d", "2/3", "1/3", 0.25], ["F", "12i", 0.0091, 0.3773, 0.6539]], "relaxed_in": "r²SCAN", "starting_structure": "a calculated one from the Alexandria database"}, "values": {"sites": {"Sn": {"isomer_shift_mm_per_s": -0.25, "quadrupole_splitting_mm_per_s": -0.18, "Vzz_1e21_V_per_m2": 2.12, "asymmetry": 0, "Vzz_axis": "along c"}}}, "ground_state": {"method": "r²SCAN", "program": "dft", "energy_above_hull_meV_per_atom": 14, "magnetic_order": "none"}, "notes_on_the_results": {"notes": ["By Löwdin's projections, Sn's valence shell holds 0.71 s and 1.23 p electrons, of which the p orbital along the axis of Vzz holds 0.40 electrons, and the two across it 0.41 each on average. These counts move charge from anions to cations, so they compare only between sites with like neighbours, and to about 0.03 electron. In our tests an imbalance of under 0.2 electron followed the gradient poorly. In a few test crystals an s electron was worth about +3.6 mm/s of shift, and a p electron −0.4."]}, "run_times": {"this_property": ["r²SCAN single point with electric field gradients (18 atoms, 196 k-points): 19 s on 4 vCPUs (Intel Xeon).", "r²SCAN single point (18 atoms, 196 k-points): 44 s on 4 vCPUs (Intel Xeon).", "Together these used 4.2 vCPU-minutes."]}}